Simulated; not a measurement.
{"formula": "Cu2ZnO4", "space_group": "I4_1/a", "property": "spin–orbit splittings at the band edges", "method": {"name": "r²SCAN with spin–orbit coupling", "program": "dft", "known_error": "In our tests on 11 semiconductors with no atom heavier than tellurium, r²SCAN's split-off energies were typically 5% under the measured ones (in Carrier and Wei, arXiv:cond-mat/0403409), while its gaps are usually too narrow, and its spin splittings have had only one test against measurement (Sakano et al., arXiv:1205.3005)."}, "notes": ["The bands, and so the gap, were made self-consistent with spin–orbit coupling, with no atom moved.", "The crystal has an inversion, which with time reversal keeps every level twofold, so no band's spins are split.", "Coordinates of k are in the reciprocal axes of the conventional cell.", "The remaining notes are on the crystal's structure and ground state.", "The gap of an oxide of Zn, Cd, In or tetravalent Sn in r²SCAN is often half the real one."], "values": {"r²SCAN_gap_without_the_coupling_eV": 0.9, "r²SCAN_gap_with_the_coupling_eV": 0.9, "valence_top_at": "near k = (0.21, 0.29, 1)", "conduction_bottom_at": "near k = (0, 0, 0.33)", "valence_spin_splitting_meV": 0, "valence_spin_splitting_coefficient_α_eV_Å": 0, "conduction_spin_splitting_meV": 0, "conduction_spin_splitting_coefficient_α_eV_Å": 0}, "structure": {"origin_choice": 2, "cell": {"a": 5.338, "c": 9.486}, "sites": [["Cu", "8c", 0, 0, 0], ["Zn", "4b", 0, 0.25, 0.625], ["O", "16f", 0.1661, 0.0462, 0.8327]], "relaxed_in": "r²SCAN", "starting_structure": "a calculated one from the Materials Project"}, "ground_state": {"method": "r²SCAN", "program": "dft", "energy_above_hull_meV_per_atom": 71, "magnetic_order": "none"}, "notes_on_the_results": {"notes": ["Without the coupling, neither edge is a threefold level that lies clear of the other bands, so no split-off energy is given.", "The remaining notes are on the crystal's structure and ground state.", "The crystal lies 71 meV per atom above another structure of this formula, one from the Materials Project in space group Fd-3m."]}, "run_times": {"this_property": ["r²SCAN+SOC single point with band energies (14 atoms, 5×5×5 k-mesh, with a search for the band edges over many further k-points): 11 s on 16 vCPUs (AMD EPYC)."]}}